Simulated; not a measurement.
{"formula": "Ca5N2S2", "space_group": "C2/m", "property": "large polarons", "method": {"name": "r²SCAN, by Fröhlich's model and Feynman's solution of it, from the band masses, the Born charges and the vibrations at Γ", "program": "dft", "known_error": "In our tests on six simple semiconductors and halides, the electrons' coupling lay within 20% of the value that follows from measurements in five (listed by Devreese, arXiv:cond-mat/0004497) and was half of it in CuCl (whose measured phonon we took from memory), and holes, edges of d or f bands and compounds of Pb, Bi or Po weren't tested."}, "notes": ["Masses are in electron masses, at the polar phonons' energy from each band edge, and α is the Fröhlich coupling. The model leaves out short-range forces, which can trap a carrier whatever its α.", "Here k is in the reciprocal vectors of the cell that is given.", "The remaining notes are on the crystal's structure and ground state.", "The gap in r²SCAN is typically 20 to 30% too narrow, by our tests."], "values": {"electron_frohlich_coupling": 1.41, "electron_polaron_binding_meV": 69, "electron_polaron_mass_m_e": 0.51, "hole_frohlich_coupling": 3.24, "hole_polaron_binding_meV": 161, "hole_polaron_mass_m_e": 4.2, "mean_longitudinal_polar_phonon_meV": 47}, "structure": {"cell": {"a": 13.064, "b": 4.607, "c": 7.53, "beta": 124.93}, "sites": [["Ca", "2a", 0, 0, 0], ["Ca", "4i", 0.1191, 0, 0.7338], ["Ca", "4i", 0.3518, 0, 0.6208], ["N", "4i", 0.1126, 0, 0.4173], ["S", "4i", 0.3768, 0, 0.0327]], "relaxed_in": "r²SCAN", "starting_structure": "a calculated one from the Alexandria database"}, "ground_state": {"method": "r²SCAN", "program": "dft", "energy_above_hull_meV_per_atom": 63, "magnetic_order": "none"}, "notes_on_the_results": {"notes": ["ε∞ is 5.05 and ε₀ is 15.0, and 1/ε∞ − 1/ε₀, as a mean over directions, is 0.130. The longitudinal polar modes that screen most lie between 27 and 62 meV.", "Electrons, at Γ: the conductivity mass is 0.39, and α uses ⟨√m⟩² = 0.40. Summed over the polar modes, α is 1.41, and with a mean phonon of 48 meV the length √(ħ/2mω) is 14.2 Å. The polaron is bound by 68.6 meV, and its mass is 0.51.", "Holes, at the zone-boundary point k = (0, 0, 0.5): the conductivity mass is 1.9, and α uses ⟨√m⟩² = 2.1. Summed over the polar modes, α is 3.24, and with a mean phonon of 47 meV the length √(ħ/2mω) is 6.2 Å. The polaron is bound by 161 meV, and its mass is 4.2. By direction and band, the masses run from about 1.3 to 4.0 or more, so one mass stands for them only roughly. Another valley at a point near k = (0, 0.06, 0), 0.06 eV further from the gap, is left out."]}, "run_times": {"this_property": ["r²SCAN DFPT Γ-point phonons, permittivity and Born charges with their ground state (9 atoms, 72 k-points, further k-points of its own for the field's response): 27 s on 16 vCPUs (AMD EPYC).", "r²SCAN single point with band energies, 4 runs (9 atoms, 45 k-points): from 5 s (bands at 15 k-points) to 33 s (bands at 105 k-points) on 4 vCPUs, summing to 85 s.", "Together these used 13 vCPU-minutes."]}}